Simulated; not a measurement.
{"formula": "SrSe", "space_group": "Fm-3m", "property": "band gap", "method": {"name": "HSE06, without phonons or spin–orbit coupling, but for the values that name the coupling", "program": "dft", "known_error": "In our tests on 150 semiconductors to which it gave 1 to 4 eV, HSE06 missed the measured gap by 0.3 eV on average, and was up to about 1 eV too narrow in ionic ones."}, "notes": ["The change that spin–orbit coupling makes to the gap is from HSE06 made self-consistent with it.", "In our tests on 16 gaps under 4 eV, HSE06 with the coupling was 0.2 eV narrower than measured on average, and it can be 1 eV narrower in an ionic crystal."], "structure": {"cell": {"a": 6.242}, "sites": [["Sr", "4a", 0, 0, 0], ["Se", "4b", 0.5, 0.5, 0.5]], "relaxed_in": "r²SCAN+rVV10", "starting_structure": "a measured one from the Crystallography Open Database"}, "values": {"band_gap_eV": 3.06, "gap_type": "indirect", "valence_top_at": "Γ", "conduction_bottom_at": "X", "least_direct_gap_eV": 3.71, "least_direct_gap_at": "X", "band_gap_with_spin_orbit_eV": 2.92, "least_direct_gap_with_spin_orbit_eV": 3.56}, "measured": ["The measured band gap is 3.81 eV, an indirect gap, at an unstated temperature, from optical properties, on a single crystal, taken here to be of the form with space group Fm-3m (quoted by Haireche et al., Sigma Journal of Engineering and Natural Sciences, 2023).", "The measured least direct gap is 4.47 eV, at an unstated temperature, from optical properties, on a single crystal (quoted by Haireche et al., Sigma Journal of Engineering and Natural Sciences, 2023).", "A measured gap includes the effects of vibrations and of spin–orbit coupling, which usually narrow it, and an optical one is lower again by the exciton's binding. Where the gap is indirect, a value that isn't said to be direct or indirect may be the lowest direct gap.", "Measured: band gap 3.81 eV (NaCl type, single crystal, 2 K, indirect, X conduction band to Γ valence band).", "Measured: optical gap 3.73 eV (NaCl type, 300 K, absorption edge).", "Measured: smallest direct gap 4.47 eV (NaCl type, single crystal, 2 K, direct gap at X point).", "Measured: smallest direct gap 4.47 eV (NaCl structure, 2 K, at X)."], "ground_state": {"method": "r²SCAN+rVV10", "program": "dft", "energy_above_hull_meV_per_atom": 0, "band_gap_eV": 2.59, "magnetic_order": "none"}, "run_times": {"this_property": ["HSE06 single point with band energies (2 atoms, 5×5×5 k-mesh, bands at 1 k-point): 4 s on 16 vCPUs (Intel Xeon).", "r²SCAN+SOC single point with band energies (2 atoms, 5×5×5 k-mesh, with a search for the band edges): 26 s on 4 vCPUs (Intel Xeon).", "HSE06+SOC single point with band energies (2 atoms, 5×5×5 k-mesh, bands at 1 k-point): 28 s on 16 vCPUs (Intel Xeon).", "r²SCAN single point, 2 runs (2 atoms): 2 s (5×5×5 k-mesh) and 2 s (9×9×9 k-mesh) on 4 vCPUs (Intel Xeon).", "r²SCAN single point with band energies, 2 runs (2 atoms, 5×5×5 k-mesh): 1 s (bands at 46 k-points) and 1 s (bands at 6 k-points) on 4 vCPUs.", "Together these used 11 vCPU-minutes."]}}